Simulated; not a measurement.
{"formula": "MnCu7", "space_group": "Fm-3m", "property": "phonon-limited electrical resistivity", "method": {"name": "Harmonic phonons and their coupling to each spin's electrons by linear response in PBEsol, without spin–orbit coupling, and then the Boltzmann equation with the spins held in the ground state's order, whose result our own script scales to the converged plasma energies", "program": "dft", "known_error": "It leaves out magnons and disorder of the spins, and in our tests it gave 0.24 to 0.79 times the measured resistivities of seven magnets that are ordered at 300 K, and Fe's current a polarisation of 21%, against 77% measured in a film (arXiv:2412.20531)."}, "notes": ["The resistivity is the ordered model's. Scattering by disorder is left out, and can far outweigh the phonons', so the disordered alloy's may be many times higher.", "The mesh of phonons stands for a supercell 12 Å wide.", "The resistivity that is given without an axis is the inverse of the conductivity's mean over directions, any mean free path is a mean too, and each plasma energy a root mean square.", "Magnons and disorder of the spins are left out. They add to the resistivity and mix the two spins' currents, the more so the nearer the ordering temperature is, which isn't calculated here.", "A magnet's phonons are interpolated plainly, with no correction from the mesh for the Fermi surface, which can put λ a fifth or more off.", "These numbers are for spins that are held in order, which can itself make directions differ. If the real crystal orders only below 300 K, or not at all, then at 300 K its current isn't polarised, and any disordered moments may scatter more than the phonons do.", "It's in PBEsol since the DFT code's linear response in r²SCAN doesn't take magnets.", "The remaining notes are on the crystal's structure and ground state.", "r²SCAN can give a metal moments that are too large, or that the real one lacks, and can choose the wrong order."], "caution": "The crystal's structure or ground state is in some doubt; see the notes after the results.", "values": {"resistivity_300K_microohm_cm": 8.5, "resistivity_by_axis_300K_microohm_cm": {"a": 8.6, "c": 8.3}, "current_weighted_mean_free_path_300K_nm": 15, "size_of_the_currents_spin_polarisation_percent": 0, "carriers_by_spin": {"each": {"plasma_energy_eV": 3.2, "states_at_fermi_level_per_eV_per_atom": 0.18, "electron_phonon_coupling_lambda": 0.14, "transport_electron_phonon_coupling": 0.15}}}, "structure": {"cell": {"a": 7.248}, "sites": [["Mn", "4a", 0, 0, 0], ["Cu", "4b", 0.5, 0.5, 0.5], ["Cu", "24d", 0, 0.25, 0.25]], "relaxed_in": "r²SCAN", "starting_structure": "an ordered model of a disordered alloy, made by putting other elements into a structure from the Materials Project or the Crystallography Open Database and relaxing it with the learned potential PET-OMat"}, "ground_state": {"method": "r²SCAN", "program": "dft", "energy_above_hull_meV_per_atom": 37, "magnetic_order": "antiferromagnetic"}, "notes_on_the_results": {"notes": ["The values aren't for the structure given, but for the one to which it relaxes again in PBEsol, where its volume is 2.3% smaller. The moments within its atoms' spheres are 10% smaller than the ground state's.", "The two spins conduct alike along every direction, so the current isn't polarised.", "Any mean free path isn't scaled to the converged plasma energies, and its convergence wasn't checked. With an eighth of the points on the mesh for the Fermi surface, the resistivity differs by up to 3%. For any spin that carries much of the current, the full mesh's density of states is within 3% of the converged one. The phonons' own mesh wasn't refined. The phonons were calculated directly at only some of the wavevectors that would double the magnetic cell, so an instability there could be missed. They are only interpolated at q = (0, 0, 0.5), q = (0.5, 0.5, 0.5) and q = (1, 0, 0.5) in the reciprocal axes of the cell that is given.", "The remaining notes are on the crystal's structure and ground state.", "In its magnetic order, a distortion strains the crystal by up to 0.5%, which is averaged out in the structure that is given."]}, "run_times": {"this_property": ["PBEsol single point, 2 runs (16 atoms, spin-polarised): 15 s (64 k-points) and 32 s (490 k-points) on 4 vCPUs (AMD EPYC).", "PBEsol relaxation (16 atoms, 192 k-points, spin-polarised, 5 steps): 14 s on 16 vCPUs (AMD EPYC).", "PBEsol DFPT electron–phonon coupling with its ground state and Boltzmann resistivity (16 atoms, 216 k-points, 8-point q-mesh, 4,096-point fine k- and q-mesh, spin-polarised): 1.8 h on 60 vCPUs (Intel Xeon).", "Together these used 107 vCPU-hours."]}}